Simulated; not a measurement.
{"title": "Solution and diffusion of Ar in amorphous TaN", "host": "amorphous TaN", "guest": "Ar", "method": "Plane-wave PAW DFT in VASP 6.6.1, as means over periodic cells of 100 to 120 atoms that learned potentials quenched. The learned potential PET-MAD-S 1.6 mapped the guest's sites and hops. r²SCAN chose among them, and relaxed the lowest site and the highest saddle. PBEsol and RPBE are single points on those structures, scaled to their own volumes of the host, and may themselves prefer others. The searches, relaxations and vibrations used 400 eV, the k-point (¼, ¼, ¼), Gaussian smearing of 0.15 eV and, for most elements, cheaper PAW files. The final single points used 500 eV, a shifted 2×2×2 mesh and smearing of 0.1 eV, extrapolated to none, with the files N_GW_new, Ar_GW, Ta_pv. Atoms were moved without spin. r²SCAN's final run was repeated from starting moments for the glass alone, and for another structure if that or a rough test of its own gained over 0.01 eV. The lower counts, and the other methods have no spin. r²SCAN favours moments, so a few μB in a cell needn't mean that the real glass is magnetic. The potential's own forces on the glass alone were subtracted from it, and we added weak springs against the glass's rearrangements, which it puts too low. Sites and tops were ranked by DFT's single points, less the potential's estimate of their further relaxation, and it also chose the steps of DFT's relaxations. The highest saddle was converged on DFT's forces, has a negative curvature along its mode, and was relaxed to both sides. The energies of the other sites and tops are r²SCAN's single points at structures that the potential relaxed, and so are too high, and can lie over the converged saddle. The chain's neighbours and jumps are all the potential's, and its sample of places is spread evenly over the potential's ranking.", "lab_check": "This sort of case hasn't been checked against measurements. For H in metallic glasses, the same calculation mostly gave barriers that were too high, by 30 to 80%, and too low a D.", "known_errors": "Six cells with H, O or F were repeated in r²SCAN in four ways: on a 3×3×3 mesh, at 600 eV with more exact PAW files, relaxed on the final settings, and in a second program (our DFT code). The activation energy of diffusion moved by at most 0.08 eV or 6%, and the solution energy by at most 0.03 eV or 14% for H, and 0.11 eV or 3% for O and F. The search can err by more. A harder map, from another seed, changed neither energy in three cells with H. In six with O or F it left the solution energy alone, and changed the activation energy by −7 to +3%, or once by −13% through a fall of the glass's own. In three with Cl it moved the solution energy by −0.9 to +0.2 eV (up to 70%), and the activation energy by −8 to +39%. Relaxing four more sites in DFT gave a lower total energy in 2 of 12 cells with O or F, by 8 and 24% of the activation energy, perhaps through falls of the glass's own. No other guest had these tests. They came before a further search, with the guest in each host atom's place, which a cell names if it had it. Between the cells of one glass, the activation energy of diffusion has a standard deviation of about 15%. The solution energy's is 0.06 eV for H in alloys and 0.2 eV in nitrides and carbides (of a typical 0.4 eV), 0.2 to 0.3 eV for N, O and F (about 10%), 0.3 to 0.4 eV for B, C and Cl (35 to 50%), and 0.2, 0.45 and 0.7 eV for He, S and Ar (about 20%). Br's is 0.7 eV, as large as its typical value. A smaller difference between two hosts may be chance.", "the_host": {"cells": "3 periodic cells with no surface, chosen from four or five for a low energy and no strong Bragg peak, though so small a cell can be partly ordered or demixed. Learned potentials quenched them from the melt (NEP89, under 1 GPa, at about 600 K/ps; PET-MAD-S 1.6 at about 300 K/ps), with springs to keep hot anions from pairing. The learned PET-MAD-S 1.6 annealed each briefly and kept whichever of 430 or more local disturbances, swaps of unlike atoms among them, lowered it, and r²SCAN relaxed it to about zero stress, in our DFT code, which also gave its density and modulus. Such a glass can still settle further, and a deposited film can be more porous, less pure or crystalline.", "atoms_in_a_cell": {"N": 56, "Ta": 56}, "density_g_cm3": 13.41, "rough_bulk_modulus_GPa": 250.0}, "definitions": "The guest is one added, neutral atom in a cell of fixed size. No atom is taken out, so a slow reaction with the film could end lower. Its solution energy is that of the lowest site found, over the glass and one atom's share of Ar gas, in the same method. The activation energy of permeation is that of the highest saddle on the lowest chain of hops found that repeats without end, in whichever direction is easiest, from the same zero, and can be negative. That of diffusion is the difference of the two. Both are for a dilute guest that has found the lowest site, with no pores, surfaces or other guests, and none of the three includes vibrations. A chain restores the glass once in each period, so any easier way that leaves it changed, as by trading places with its atoms, is missed. Sites at which the potential shows that the glass has had a fall of its own aren't used. Where DFT still finds that the glass's moves at the site or the saddle lower it without the guest, that energy counts from the lower glass. The guest's own damage can hide such a fall, and none is taken out of the total energies of the chain and the other places. Vibrations are the guest's own, harmonic, with the host held, and at the saddle the two highest count. All three can be real there, since the unstable mode also moves the host. A zero-point term is to be added to its energy. D can be off by several orders of magnitude, and by most when cold. It's the chain's mean squared jump times the quantum harmonic rate from the lowest site over the highest saddle, with no tunnelling, no other sites filled and no other saddles. Its mean over the cells is geometric. A partial volume comes from the rise in pressure and the host's rough bulk modulus, and so does the estimated change at a relaxed volume, which isn't included in any value. Neighbours are at most 15% farther than the nearest atom, or 28% once each distance is divided by the sum of the two covalent radii. atoms_near gives the x, y and z from the guest, in Å, of the atoms within 3.4 Å. Charges are Bader's.", "means_over_the_cells": {"solution_energy_eV": {"r²SCAN": 3.49, "PBEsol": 3.33, "RPBE": 4.03}, "activation_energy_of_permeation_eV": {"r²SCAN": 8.68, "PBEsol": 8.28, "RPBE": 8.86}, "activation_energy_of_diffusion_eV": {"r²SCAN": 5.34, "PBEsol": 5.26, "RPBE": 5.04}, "zero-point_terms_eV": {"r²SCAN": {"solution_energy": 0.04, "activation_energy_of_permeation": 0.04, "activation_energy_of_diffusion": 0.0}}, "log10_of_D_in_m²_per_s": {"25 °C": {"r²SCAN": -97.6, "PBEsol": -96.3, "RPBE": -92.6, "spread": 5.0}, "100 °C": {"r²SCAN": -79.5, "PBEsol": -78.4, "RPBE": -75.4, "spread": 4.0}, "400 °C": {"r²SCAN": -47.3, "PBEsol": -46.7, "RPBE": -45.0, "spread": 2.2}}, "log10_of_the_ideal_gas's_pressure_in_bar_that_half_fills_the_lowest_site": {"25 °C": {"r²SCAN": 66.1, "PBEsol": 63.5, "RPBE": 75.3, "spread": 11.9}, "100 °C": {"r²SCAN": 54.2, "PBEsol": 52.1, "RPBE": 61.5, "spread": 9.5}, "400 °C": {"r²SCAN": 33.0, "PBEsol": 31.8, "RPBE": 37.1, "spread": 5.2}}}, "methods_agree_on_the_sign_of": {"solution_energy": true, "activation_energy_of_permeation": true}, "methods'_spread_as_a_%_of_the_activation_energy_of_diffusion": 6, "by_cell": {"cell 1": {"search": "On the potential, 220 starts, 100 shakes of the lower sites and 653 rough paths gave sites at 83 places over 1 Å apart, and 59 saddles. No saddles were found to join 43 of the paths that were refined, which count by their highest points. Of its 174 minima, 4 weren't used, as the glass there had made a move that, on the potential, also lowers it without the guest. In its further search for the lowest site, 1445 starts had the guest in a host atom's place, and that atom in a hole beside it.", "solution_energy_eV": {"r²SCAN": 3.34, "PBEsol": 3.02, "RPBE": 3.82}, "activation_energy_of_permeation_eV": {"r²SCAN": 8.68, "PBEsol": 8.28, "RPBE": 8.86}, "activation_energy_of_diffusion_eV": {"r²SCAN": 5.34, "PBEsol": 5.26, "RPBE": 5.04}, "r²SCAN": {"lowest_site": {"neighbours_Å": "N 2.54, N 2.68, Ta 2.75, Ta 2.76, N 2.81, Ta 2.83, N 2.84, N 2.85, Ta 2.86, N 2.91, Ta 3.25, Ta 3.26, Ta 3.37, Ta 3.45, Ta 3.48", "charge_e": -0.13, "cell's_moment_μB": {"with_the_guest": 0.0, "glass_alone": 0.0}, "wavenumbers_per_cm": "159, 211, 294", "partial_volume_Å³": 9.8, "estimated_change_at_a_relaxed_volume_eV": -0.11, "host's_largest_move_Å": "N 0.25", "without_the_guest": "the glass relaxes back", "atoms_near": "N 1.36 -2.14 0.01; N -1.18 2.29 0.74; Ta 0.24 2.47 -1.19; Ta 0.38 1.71 2.13; N 1.59 0.07 2.31; Ta -0.09 -2.29 -1.65; N 1.58 2.33 0.41; N -2.83 0.03 0.32; Ta 2.55 -0.64 -1.14; N -1.51 -2.48 -0.12; N -1.29 0.18 2.63; N 0.92 -0.79 -2.68; Ta -2.34 -1.49 1.70; Ta -2.64 1.64 -1.00; Ta -1.26 0.18 -3.12"}, "highest_saddle": {"neighbours_Å": "Ta 2.41, Ta 2.43, N 2.45, Ta 2.47, N 2.48, N 2.56, Ta 2.57, N 2.60", "charge_e": -0.15, "cell's_moment_μB": {"with_the_guest": 0.0, "glass_alone": 0.0}, "wavenumbers_per_cm": "46, 329, 387", "partial_volume_Å³": 20.4, "estimated_change_at_a_relaxed_volume_eV": -0.35, "host's_largest_move_Å": "N 2.10", "without_the_guest": "the glass relaxes to another state, at +1.48 eV on the searches' settings", "atoms_near": "Ta -2.32 -0.22 -0.64; Ta 2.40 -0.19 0.33; N 1.21 0.02 2.13; Ta -0.76 0.98 2.14; N -1.91 -0.80 1.37; N 1.81 1.21 -1.36; Ta 0.37 -0.01 -2.54; N -1.05 -1.47 -1.87; N -1.50 1.04 -2.24; N 2.05 -1.19 -1.70; N 0.61 2.60 1.47; Ta 0.67 -2.69 -1.92"}, "total_energies_over_the_lowest_site's_on_the_searches'_settings_eV": {"an_even_sample_of_the_places": [["6 N, 7 Ta", 2.05], ["5 N, 7 Ta", 2.21], ["4 N, 7 Ta", 4.38], ["4 N, 4 Ta", 4.85], ["6 N, 6 Ta", 5.32], ["4 N, 5 Ta", 5.88], ["2 N, 4 Ta", 5.92], ["4 N, 3 Ta", 6.84], ["4 N, 3 Ta", 6.78], ["1 N, 6 Ta", 8.44]], "one_period_of_the_chain": [{"from": "5 N, 4 Ta", "site_eV": 5.0, "jump_Å": 3.4, "through": "4 N, 4 Ta", "converged_saddle_eV": 5.18}, {"from": "5 N, 6 Ta", "site_eV": 2.65, "jump_Å": 1.0, "through": "4 N, 4 Ta", "top_eV": 4.13}, {"from": "4 N, 4 Ta", "site_eV": 3.51, "jump_Å": 0.7, "through": "5 N, 4 Ta", "top_eV": 4.04}, {"from": "4 N, 4 Ta", "site_eV": 3.87, "jump_Å": 1.4, "through": "4 N, 4 Ta", "top_eV": 3.94}, {"from": "3 N, 4 Ta", "site_eV": 3.72, "jump_Å": 2.0, "through": "5 N, 3 Ta", "rough_path's_top_eV": 4.62}, {"from": "5 N, 3 Ta", "site_eV": 4.51, "jump_Å": 2.6, "through": "4 N, 5 Ta", "rough_path's_top_eV": 4.84}, {"from": "6 N, 6 Ta", "site_eV": 4.17, "jump_Å": 1.4, "saddle": "none on the potential"}, {"from": "4 N, 5 Ta", "site_eV": 3.59, "jump_Å": 0.7, "through": "4 N, 6 Ta", "top_eV": 3.68}, {"from": "5 N, 4 Ta", "site_eV": 2.5, "jump_Å": 0.8, "through": "6 N, 5 Ta", "top_eV": 3.52}, {"from": "6 N, 5 Ta", "site_eV": 3.51, "jump_Å": 0.1, "through": "6 N, 5 Ta", "top_eV": 3.51}, {"from": "6 N, 5 Ta", "site_eV": 3.65, "jump_Å": 0.4, "through": "6 N, 6 Ta", "top_eV": 3.89}, {"from": "5 N, 5 Ta", "site_eV": 3.88, "jump_Å": 2.3, "through": "5 N, 5 Ta", "rough_path's_top_eV": 4.14}, {"from": "3 N, 4 Ta", "site_eV": 1.72, "jump_Å": 1.0, "through": "3 N, 6 Ta", "top_eV": 2.25}, {"from": "4 N, 6 Ta", "site_eV": 1.85, "jump_Å": 0.0, "through": "6 N, 6 Ta", "top_eV": 1.94}, {"from": "5 N, 6 Ta", "site_eV": 1.97, "jump_Å": 0.7, "through": "5 N, 6 Ta", "rough_path's_top_eV": 2.45}, {"from": "7 N, 5 Ta", "site_eV": 1.45, "jump_Å": 0.0, "through": "6 N, 5 Ta", "top_eV": 1.47}, {"from": "6 N, 5 Ta", "site_eV": 1.26, "jump_Å": 3.0, "through": "3 N, 4 Ta", "rough_path's_top_eV": 4.47}, {"from": "6 N, 5 Ta", "site_eV": 4.01, "jump_Å": 2.7, "through": "4 N, 3 Ta", "rough_path's_top_eV": 5.08}, {"from": "4 N, 3 Ta", "site_eV": 4.69, "jump_Å": 1.0, "through": "5 N, 4 Ta", "top_eV": 4.64}, {"from": "7 N, 5 Ta", "site_eV": 3.18, "jump_Å": 0.3, "through": "7 N, 5 Ta", "top_eV": 3.14}, {"from": "7 N, 6 Ta", "site_eV": 2.95, "jump_Å": 0.8, "through": "7 N, 6 Ta", "top_eV": 3.23}, {"from": "7 N, 7 Ta", "site_eV": 3.19, "jump_Å": 1.5, "through": "7 N, 7 Ta", "rough_path's_top_eV": 3.84}, {"from": "8 N, 6 Ta", "site_eV": 2.85, "jump_Å": 0.1, "through": "8 N, 6 Ta", "top_eV": 3.11}, {"from": "7 N, 7 Ta", "site_eV": 1.83, "jump_Å": 0.1, "through": "6 N, 7 Ta", "top_eV": 2.57}, {"from": "5 N, 8 Ta", "site_eV": 2.18, "jump_Å": 0.4, "through": "4 N, 5 Ta", "top_eV": 2.08}, {"from": "4 N, 4 Ta", "site_eV": 2.11, "jump_Å": 3.5, "through": "3 N, 5 Ta", "top_eV": 5.6}, {"from": "3 N, 6 Ta", "site_eV": 5.58, "jump_Å": 0.2, "through": "3 N, 6 Ta", "converged_saddle_eV": 4.84}, {"from": "3 N, 5 Ta", "site_eV": 4.69, "jump_Å": 1.7, "through": "3 N, 5 Ta", "rough_path's_top_eV": 4.91}, {"from": "3 N, 5 Ta", "site_eV": 3.53, "jump_Å": 1.5, "through": "5 N, 3 Ta", "top_eV": 4.79}, {"from": "5 N, 3 Ta", "site_eV": 4.66, "jump_Å": 1.8, "saddle": "none on the potential"}, {"from": "5 N, 5 Ta", "site_eV": 2.52, "jump_Å": 1.1, "through": "5 N, 4 Ta", "top_eV": 3.84}, {"from": "5 N, 4 Ta", "site_eV": 3.38, "jump_Å": 0.0, "saddle": "none on the potential"}, {"from": "5 N, 4 Ta", "site_eV": 3.19, "jump_Å": 0.1, "through": "5 N, 4 Ta", "top_eV": 4.54}, {"from": "5 N, 4 Ta", "site_eV": 3.8, "jump_Å": 0.0, "through": "5 N, 4 Ta", "converged_saddle_eV": 5.06}]}}}, "cell 2": {"search": "On the potential, 220 starts, 100 shakes of the lower sites and 600 rough paths gave sites at 76 places over 1 Å apart, and 23 saddles. No saddles were found to join 13 of the paths that were refined, which count by their highest points. In its further search for the lowest site, 1455 starts had the guest in a host atom's place, and that atom in a hole beside it.", "solution_energy_eV": {"r²SCAN": 3.28}, "no_activation_energy": "DFT converged no saddle at the highest top of the lowest chain. r²SCAN's single point at the potential's structure for that top lies 6.68 eV over the lowest site, in total energy on the searches' settings.", "r²SCAN": {"lowest_site": {"neighbours_Å": "N 2.54, Ta 2.62, N 2.71, Ta 2.77, N 2.79, N 2.80, Ta 2.85, N 2.91, Ta 3.34", "charge_e": -0.06, "cell's_moment_μB": {"with_the_guest": 0.0, "glass_alone": 0.0}, "wavenumbers_per_cm": "184, 195, 254", "partial_volume_Å³": 11.1, "estimated_change_at_a_relaxed_volume_eV": -0.14, "host's_largest_move_Å": "N 2.37", "without_the_guest": "the glass relaxes to another state, at +1.11 eV on the searches' settings", "atoms_near": "N 1.33 0.28 2.14; Ta -0.15 -1.19 2.33; N 1.31 -2.01 -1.27; Ta -1.91 1.08 -1.69; N -0.23 2.39 -1.41; N -2.35 1.50 0.33; Ta -0.47 -1.63 -2.29; N -2.05 -1.24 1.64; N -2.44 -1.01 -1.43; N -0.54 0.28 -2.96; N 2.54 0.53 -1.56; N 0.80 2.88 0.95; Ta 1.94 2.55 -0.98"}, "total_energies_over_the_lowest_site's_on_the_searches'_settings_eV": {"an_even_sample_of_the_places": [["5 N, 5 Ta", 1.06], ["4 N, 3 Ta", 3.41], ["5 N, 5 Ta", 4.2], ["5 N, 5 Ta", 4.43], ["3 N, 2 Ta", 6.27], ["2 N, 5 Ta", 5.98], ["5 N, 5 Ta", 6.14], ["2 N, 5 Ta", 6.93], ["4 N, 3 Ta", 7.89], ["2 N, 5 Ta", 8.88]]}}}, "cell 3": {"search": "On the potential, 220 starts, 100 shakes of the lower sites and 636 rough paths gave sites at 84 places over 1 Å apart, and 50 saddles. No saddles were found to join 18 of the paths that were refined, which count by their highest points. In its further search for the lowest site, 1451 starts had the guest in a host atom's place, and that atom in a hole beside it.", "solution_energy_eV": {"r²SCAN": 3.85, "PBEsol": 3.82, "RPBE": 4.39}, "no_activation_energy": "DFT converged no saddle at the highest top of the lowest chain. r²SCAN's single point at the potential's structure for that top lies 4.44 eV over the lowest site, in total energy on the searches' settings.", "r²SCAN": {"lowest_site": {"neighbours_Å": "N 2.69, N 2.74, N 2.74, N 2.75, N 2.78, N 2.80, Ta 2.93, Ta 2.94, Ta 2.98, N 3.09, Ta 3.09, Ta 3.10, Ta 3.13, Ta 3.35, Ta 3.36, Ta 3.42", "charge_e": -0.12, "cell's_moment_μB": {"with_the_guest": 0.0, "glass_alone": 0.0}, "wavenumbers_per_cm": "194, 201, 265", "partial_volume_Å³": 16.4, "estimated_change_at_a_relaxed_volume_eV": -0.25, "host's_largest_move_Å": "Ta 3.21", "without_the_guest": "the glass relaxes to another state, at +1.24 eV on the searches' settings", "atoms_near": "N 1.29 -0.95 -2.16; N 0.92 -1.26 2.25; N -1.93 0.17 1.94; N 0.41 1.89 1.96; N 1.63 1.99 -1.06; N -2.43 1.13 -0.82; Ta 2.78 0.06 -0.90; Ta 0.72 1.10 -2.63; Ta -0.19 0.25 2.96; N 2.81 0.68 1.08; Ta 0.68 -2.85 0.96; Ta -3.00 -0.64 0.42; Ta -0.44 -2.47 -1.88; N -2.38 -1.79 -1.24; Ta -2.24 -0.08 -2.48; Ta 0.74 3.26 0.34"}, "total_energies_over_the_lowest_site's_on_the_searches'_settings_eV": {"an_even_sample_of_the_places": [["3 N, 6 Ta", 1.38], ["3 N, 6 Ta", 2.55], ["6 N, 5 Ta", 3.16], ["3 N, 6 Ta", 3.29], ["3 N, 5 Ta", 3.77], ["4 N, 4 Ta", 4.28], ["3 N, 5 Ta", 5.18], ["3 N, 4 Ta", 5.59], ["1 N, 5 Ta", 5.97], ["4 N, 4 Ta", 6.5]]}}}}, "doubts": ["Some of these results are doubtful; see the notes after them."], "notes_on_the_results": {"doubts": ["In cell 2, at the lowest site one of the host's N atoms has moved 2.4 Å, to another place. The search can miss lower sites of that sort, and the way to this one wasn't calculated.", "In cell 3, at the lowest site one of the host's Ta atoms has moved 3.2 Å, to another place. The search can miss lower sites of that sort, and the way to this one wasn't calculated.", "The mean activation energies are over only 1 of the 3 cells."]}, "run_times": ["r²SCAN relaxation of the glass alone, in VASP, 3 runs (112 atoms): 322 to 523 s each on 16 vCPUs (AMD EPYC, Intel Xeon).", "a map of the guest's sites and hops on the learned potential PET-MAD-S 1.6, 3 runs (113 atoms): 4,273 to 9,457 s each on 32 vCPUs (AMD EPYC).", "r²SCAN single points, relaxations and vibrations at the guest's sites, in VASP, 5 runs (113 atoms): 589 to 2,463 s each on 32 vCPUs (AMD EPYC, Intel Xeon).", "final r²SCAN single point without spin, in VASP, 9 runs (112 to 113 atoms): 630 to 1,202 s each on 32 vCPUs (AMD EPYC, Intel Xeon).", "final r²SCAN single point with spin, in VASP, 3 runs (112 atoms): 1,474 to 1,540 s each on 32 vCPUs (AMD EPYC).", "r²SCAN single points with and without spin, in VASP, 6 runs (113 atoms): 383 to 566 s each on 16 vCPUs (AMD EPYC, Intel Xeon).", "final PBEsol single point without spin, in VASP, 9 runs (112 to 113 atoms): 215 to 439 s each on 32 vCPUs (AMD EPYC, Intel Xeon).", "final RPBE single point without spin, in VASP, 9 runs (112 to 113 atoms): 293 to 494 s each on 32 vCPUs (AMD EPYC, Intel Xeon).", "r²SCAN relaxation of the glass with its guest taken out, in VASP, 30 runs (112 atoms): 421 to 1,603 s each on 16 vCPUs (AMD EPYC, Intel Xeon).", "r²SCAN single points, saddles and vibrations along the guest's chains of hops, in VASP, 3 runs (113 atoms): 12,141 to 34,459 s each on 32 vCPUs (AMD EPYC, Intel Xeon).", "the guest in the host's atoms' places, on the learned potential PET-MAD-S 1.6, 3 runs (113 atoms): 2,016 to 3,216 s each on 32 vCPUs (AMD EPYC, Intel Xeon).", "r²SCAN single points of the guest's gas or crystal, in VASP (1 atoms): 42 s on 16 vCPUs (AMD EPYC).", "PBEsol single points of the guest's gas or crystal, in VASP (1 atoms): 31 s on 16 vCPUs (AMD EPYC).", "RPBE single points of the guest's gas or crystal, in VASP (1 atoms): 34 s on 16 vCPUs (AMD EPYC)."]}